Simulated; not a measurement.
{"material": "amorphous SiO₂/largely crystalline HfO₂ with an oxide layer of 75% Mo and 25% Pa", "family": "dipole layers between amorphous silica and largely crystalline hafnia", "design": {"dopant": "Pa", "codopant": "Mo", "share": 75}, "added_cations_1e14_per_cm2": {"Mo": 5.44, "Pa": 1.81}, "method": "Learned potentials made this structure. NEP89 quenched the two films, and PET-MAD relaxed them, and then, with every mass set to 25 u, melted the middle of the stack at 5000 K, held it at 3200 K for 4.5 ps, cooled it to 1400 K in 9 ps and then to 100 K, and relaxed it. r²SCAN at 500 eV (PAW, Γ point, dipole correction) then relaxed it for up to 12 steps, towards 0.12 eV/Å. Atoms tagged 0 stayed where the potentials put them, and those tagged 2 moved as one body. The undoped stacks' and crystalline oxides' values were calculated beforehand in the DFT code, with the same PAW files. A threshold shift is the vacuum step of a blank, which is the same stack with a layer of HfO₂, less this stack's.", "check_against_measurements": "This method missed its check: for six elements, differences between mean shifts were 0.32 V off, where 0.25 was allowed and predicting no change gives 0.44. That supports a large change's direction, and not its size. The other quantities are unchecked. No measured shift was compared for Mo. No measured shift was compared for Pa.", "limits": "There is no silicon channel, gate metal or fixed charge, and the layer was put at the interface by hand. The potentials have no explicit long-range electrostatics. PET-MAD's energies favour large dipoles more than r²SCAN's do, so it probably exaggerates differences between layers. The slab's free faces can set its gap. The melt's height is fixed by an assumed volume for each oxide, which the added thickness mostly repeats.", "note": "This is one small glass. Its step scatters from glass to glass by 0.6 to 1.2 V, depending on the layer, so only the mean of many is a prediction. A state's shares are as the DFT code divides it among the atoms, and another division would give other shares.", "zero_of_the_shifts": "The blank only adds HfO₂ to HfO₂, which should shift nothing, yet its vacuum step lies 0.26 ± 0.05 V from that of the stack with no layer, for an unknown cause. So the zero of these shifts is unsure by about that much, and those from the blank were mostly more negative than the measured ones. This layer's mean shift is negative from the blank and positive from the stack with no layer, so the calculation doesn't show which way it moves a threshold.", "threshold_shift_of_all_cells_V": {"mean": -0.238, "standard_error": 0.08, "cells": 124, "mean_from_the_stack_with_no_layer": 0.026}, "r2SCAN": {"vacuum_step_hafnia_less_silica_eV": -0.446, "slab_gap_eV": 1.829, "highest_filled_state_shares": {"Si": 0.0, "O": 0.95, "Hf": 0.04, "Mo": 0.01, "Pa": 0.0}, "lowest_empty_state_shares": {"Si": 0.01, "O": 0.35, "Hf": 0.01, "Mo": 0.53, "Pa": 0.1}, "threshold_shift_V": -0.927, "largest_force_left_eV_per_angstrom": 0.128, "dopants": {"Mo": {"effective_coordination_number": 3.89, "oxygen_bond_angstrom": 1.781, "share_of_its_oxygens_on_Si": 0.17, "share_of_its_oxygens_on_Hf": 0.33}, "Pa": {"effective_coordination_number": 5.47, "oxygen_bond_angstrom": 2.171, "share_of_its_oxygens_on_Si": 0.25, "share_of_its_oxygens_on_Hf": 0.42}}, "Si_O_Si_bridges": 44, "oxygens_on_one_Si": 8, "O_O_bonds": 0}, "structure_from_the_learned_potentials": {"cell_angstrom": [10.5, 10.5, 30.0], "elements": "Si Si Si O Si O Si O O O O Si Si Si Si O O Si O Si Si O O Si O Si O O Si O O Si O Si O Si Si O Si Si Si O O O O O O O O Si O O O O Si O O O O O O O O O O O O O O O O O O Hf Hf O O O O O O O O O Hf O O O O O O O O Hf O O O Hf O Hf O O Hf O Hf Hf Hf O O O Hf O O Hf Hf O O Hf O O Hf Hf O O O Hf Hf O O Hf Hf O Hf O O O O Hf Hf O O Hf O O O Mo Mo Mo O O O O O O O O Mo Mo O O O Pa Mo O O O O O O O O O Pa O O", "tags": "1011110001110111010111011010011010000100011100000101010010010000010101112111121121112221222121112212112211222222221122221121211112112121121212211111111111111111111111111111111", "positions_angstrom": [[2.232, 10.186, 13.245], [4.583, 10.281, 5.937], [4.52, 6.184, 10.238], [10.152, 0.014, 11.751], [0.203, 9.023, 11.59], [8.251, 4.018, 9.898], [7.96, 3.932, 8.322], [3.571, 0.845, 5.179], [2.392, 4.998, 7.441], [2.271, 1.02, 12.294], [5.716, 6.935, 9.454], [8.252, 7.518, 11.691], [2.43, 1.911, 5.696], [5.982, 3.209, 12.863], [4.606, 3.107, 10.26], [2.989, 0.734, 9.695], [4.439, 0.126, 7.54], [3.971, 5.684, 13.156], [9.932, 1.533, 7.195], [8.568, 3.789, 11.446], [9.834, 1.259, 10.826], [6.953, 8.468, 11.76], [4.771, 2.489, 8.717], [2.234, 1.652, 10.823], [4.979, 4.65, 10.171], [3.667, 1.329, 8.341], [3.101, 6.462, 9.557], [2.744, 3.464, 5.267], [8.448, 7.494, 6.493], [9.625, 8.101, 12.348], [5.336, 2.048, 17.735], [3.612, 7.319, 6.224], [4.808, 4.31, 13.225], [7.721, 10.218, 5.755], [0.664, 5.128, 5.575], [2.115, 6.365, 8.272], [6.062, 6.389, 7.962], [0.717, 1.95, 10.352], [2.249, 4.91, 5.816], [8.604, 1.15, 8.049], [9.87, 1.815, 5.591], [3.042, 3.055, 10.741], [0.232, 8.622, 10.015], [8.716, 6.984, 10.202], [9.361, 3.34, 5.254], [0.924, 1.578, 5.126], [7.606, 2.42, 7.864], [9.434, 7.773, 7.771], [8.337, 8.736, 5.453], [9.981, 7.404, 9.23], [4.711, 6.505, 7.102], [5.476, 2.441, 11.472], [7.852, 10.403, 7.368], [6.934, 3.401, 19.59], [9.651, 4.77, 5.997], [9.295, 4.494, 7.57], [0.637, 6.308, 8.94], [6.132, 10.405, 5.41], [3.072, 6.178, 5.167], [7.29, 4.04, 12.362], [4.128, 8.732, 5.637], [7.008, 7.414, 7.187], [8.808, 6.131, 5.663], [6.715, 4.896, 7.952], [2.352, 7.602, 7.233], [1.63, 8.959, 12.318], [8.712, 0.802, 5.012], [3.787, 9.755, 13.418], [2.51, 1.845, 7.323], [8.961, 0.801, 9.558], [7.93, 6.367, 12.804], [4.446, 6.588, 11.813], [8.652, 1.664, 24.915], [0.594, 8.676, 19.487], [8.604, 8.528, 17.455], [0.152, 8.942, 17.352], [7.929, 10.116, 16.311], [8.622, 3.415, 22.96], [3.595, 3.775, 16.246], [9.641, 3.062, 19.081], [0.968, 8.65, 24.988], [4.561, 8.729, 21.376], [2.218, 2.815, 18.779], [6.809, 7.63, 14.859], [4.777, 5.152, 23.445], [8.656, 8.657, 24.924], [8.619, 10.404, 22.968], [1.979, 5.144, 20.775], [5.896, 3.406, 23.148], [3.406, 1.657, 24.927], [8.625, 6.915, 22.959], [9.794, 10.342, 19.415], [0.652, 6.909, 23.159], [5.923, 1.59, 19.694], [2.015, 1.632, 20.953], [7.973, 2.283, 16.397], [3.408, 8.648, 24.915], [7.366, 6.906, 24.541], [4.566, 1.752, 21.211], [10.032, 5.161, 23.446], [10.261, 4.072, 16.408], [0.29, 1.352, 17.336], [7.361, 3.41, 24.541], [3.373, 6.886, 22.967], [8.62, 6.934, 20.868], [3.133, 10.388, 20.813], [10.032, 8.656, 23.458], [3.367, 10.409, 22.97], [3.368, 3.397, 22.961], [3.406, 5.144, 24.921], [10.033, 1.658, 23.453], [0.966, 1.659, 24.983], [0.963, 5.158, 24.979], [7.364, 10.408, 24.549], [5.799, 8.785, 19.692], [2.353, 5.392, 12.971], [0.644, 3.408, 23.162], [2.117, 10.404, 24.558], [6.217, 8.654, 24.972], [0.646, 10.406, 23.175], [8.512, 3.283, 20.858], [3.135, 6.763, 20.866], [6.211, 5.157, 24.97], [6.831, 7.776, 18.186], [8.653, 5.165, 24.912], [3.119, 3.544, 20.767], [8.438, 10.362, 20.877], [9.89, 8.628, 21.332], [7.088, 10.435, 19.263], [2.116, 6.9, 24.552], [1.401, 10.391, 16.631], [4.558, 10.389, 19.39], [4.776, 1.658, 23.451], [2.045, 8.598, 20.952], [6.214, 1.663, 24.974], [9.847, 1.702, 21.239], [7.971, 4.831, 17.657], [4.784, 8.652, 23.448], [0.61, 1.52, 19.393], [5.892, 10.407, 23.164], [1.823, 6.301, 16.082], [2.116, 3.404, 24.55], [5.898, 6.902, 23.15], [7.337, 1.56, 21.208], [9.939, 4.671, 11.795], [9.013, 3.453, 17.334], [2.87, 7.058, 17.163], [7.546, 0.908, 15.046], [0.673, 3.279, 13.882], [8.944, 0.936, 14.156], [9.41, 7.49, 19.086], [10.077, 5.798, 14.242], [7.319, 8.604, 21.017], [1.442, 10.367, 14.619], [6.426, 10.202, 14.144], [7.326, 4.953, 15.155], [0.6, 4.811, 13.236], [3.628, 2.63, 17.485], [4.459, 5.148, 21.366], [4.281, 6.821, 14.235], [8.941, 7.087, 16.141], [5.434, 8.512, 13.385], [8.086, 6.375, 14.705], [9.458, 5.108, 21.28], [4.56, 7.094, 19.426], [8.978, 2.266, 11.716], [1.983, 7.142, 18.807], [4.342, 3.935, 19.092], [6.402, 2.271, 14.093], [3.017, 1.135, 16.731], [2.979, 8.759, 16.67], [1.826, 10.325, 19.026], [5.866, 5.464, 18.694], [6.988, 5.94, 20.313], [4.464, 6.167, 17.067]]}, "structure_after_r2SCAN": {"cell_angstrom": [10.5, 10.5, 30.0], "elements": "Si Si Si O Si O Si O O O O Si Si Si Si O O Si O Si Si O O Si O Si O O Si O O Si O Si O Si Si O Si Si Si O O O O O O O O Si O O O O Si O O O O O O O O O O O O O O O O O O Hf Hf O O O O O O O O O Hf O O O O O O O O Hf O O O Hf O Hf O O Hf O Hf Hf Hf O O O Hf O O Hf Hf O O Hf O O Hf Hf O O O Hf Hf O O Hf Hf O Hf O O O O Hf Hf O O Hf O O O Mo Mo Mo O O O O O O O O Mo Mo O O O Pa Mo O O O O O O O O O Pa O O", "tags": "1011110001110111010111011010011010000100011100000101010010010000010101112111121121112221222121112212112211222222221122221121211112112121121212211111111111111111111111111111111", "positions_angstrom": [[2.392, 10.154, 13.099], [4.583, 10.281, 5.937], [4.539, 6.204, 10.241], [10.211, 0.008, 11.728], [0.287, 9.033, 11.526], [8.266, 4.013, 9.893], [7.96, 3.932, 8.322], [3.571, 0.845, 5.179], [2.392, 4.998, 7.441], [2.317, 1.049, 12.256], [5.726, 6.955, 9.445], [8.357, 7.509, 11.712], [2.43, 1.911, 5.696], [6.016, 3.19, 12.863], [4.617, 3.122, 10.255], [2.983, 0.728, 9.681], [4.439, 0.126, 7.54], [4.048, 5.696, 13.133], [9.932, 1.533, 7.195], [8.601, 3.761, 11.438], [9.852, 1.246, 10.811], [7.051, 8.417, 11.931], [4.771, 2.489, 8.717], [2.241, 1.673, 10.789], [4.984, 4.666, 10.157], [3.667, 1.329, 8.341], [3.11, 6.466, 9.559], [2.744, 3.464, 5.267], [8.448, 7.494, 6.493], [9.75, 8.098, 12.318], [5.73, 1.977, 17.443], [3.612, 7.319, 6.224], [4.898, 4.336, 13.234], [7.721, 10.218, 5.755], [0.664, 5.128, 5.575], [2.115, 6.365, 8.272], [6.062, 6.389, 7.962], [0.719, 1.97, 10.338], [2.249, 4.91, 5.816], [8.604, 1.15, 8.049], [9.87, 1.815, 5.591], [3.043, 3.076, 10.701], [0.261, 8.652, 9.947], [8.747, 7.008, 10.198], [9.361, 3.34, 5.254], [0.924, 1.578, 5.126], [7.606, 2.42, 7.864], [9.434, 7.773, 7.771], [8.337, 8.736, 5.453], [9.998, 7.414, 9.217], [4.711, 6.505, 7.102], [5.477, 2.449, 11.466], [7.852, 10.403, 7.368], [7.361, 3.484, 19.283], [9.651, 4.77, 5.997], [9.295, 4.494, 7.57], [0.641, 6.302, 8.94], [6.132, 10.405, 5.41], [3.072, 6.178, 5.167], [7.324, 4.015, 12.352], [4.128, 8.732, 5.637], [7.008, 7.414, 7.187], [8.808, 6.131, 5.663], [6.715, 4.896, 7.952], [2.352, 7.602, 7.233], [1.753, 8.967, 12.156], [8.712, 0.802, 5.012], [3.966, 9.756, 13.156], [2.51, 1.845, 7.323], [8.979, 0.778, 9.546], [8.174, 6.27, 12.751], [4.536, 6.61, 11.812], [8.988, 1.761, 24.752], [0.895, 8.737, 19.376], [8.917, 8.598, 17.378], [0.496, 8.911, 17.25], [8.178, 10.257, 16.374], [8.958, 3.512, 22.798], [3.911, 3.627, 16.029], [9.92, 3.168, 18.852], [1.304, 8.747, 24.826], [4.884, 8.857, 21.212], [2.549, 2.821, 18.527], [6.865, 7.34, 14.767], [5.113, 5.249, 23.282], [8.992, 8.753, 24.762], [8.955, 10.5, 22.806], [2.347, 5.166, 20.65], [6.232, 3.503, 22.986], [3.742, 1.754, 24.764], [8.961, 7.011, 22.797], [10.063, 10.399, 19.225], [0.988, 7.006, 22.997], [6.179, 1.748, 19.534], [2.288, 1.699, 20.765], [8.148, 2.422, 16.379], [3.744, 8.744, 24.752], [7.702, 7.002, 24.379], [4.858, 1.802, 21.117], [10.368, 5.257, 23.284], [10.296, 4.259, 16.392], [0.707, 1.278, 17.136], [7.697, 3.507, 24.378], [3.709, 6.983, 22.804], [8.932, 7.037, 20.734], [3.44, 10.46, 20.676], [10.368, 8.752, 23.295], [3.703, 10.506, 22.808], [3.704, 3.494, 22.799], [3.742, 5.24, 24.758], [10.369, 1.755, 23.291], [1.302, 1.755, 24.821], [1.299, 5.255, 24.816], [7.7, 10.504, 24.386], [6.109, 8.93, 19.526], [2.468, 5.337, 12.844], [0.98, 3.505, 23.0], [2.453, 10.501, 24.396], [6.553, 8.75, 24.81], [0.982, 10.502, 23.012], [8.873, 3.38, 20.706], [3.412, 6.85, 20.719], [6.547, 5.254, 24.808], [7.155, 7.926, 18.087], [8.989, 5.261, 24.749], [3.388, 3.493, 20.627], [8.725, 10.503, 20.718], [10.208, 8.728, 21.175], [7.355, 10.595, 19.159], [2.452, 6.997, 24.389], [1.776, 10.29, 16.512], [4.834, 10.536, 19.227], [5.112, 1.754, 23.288], [2.357, 8.657, 20.835], [6.55, 1.76, 24.811], [10.148, 1.806, 21.042], [8.036, 5.213, 17.596], [5.12, 8.748, 23.286], [0.909, 1.575, 19.108], [6.228, 10.504, 23.002], [2.059, 6.188, 16.054], [2.452, 3.501, 24.387], [6.234, 6.999, 22.988], [7.619, 1.734, 21.042], [10.015, 4.582, 11.763], [9.0, 3.75, 17.31], [3.127, 6.942, 17.116], [7.584, 0.991, 15.168], [0.781, 3.249, 13.906], [8.85, 0.943, 14.102], [9.737, 7.516, 18.953], [10.355, 5.827, 14.161], [7.643, 8.715, 20.838], [1.681, 10.234, 14.512], [6.376, 10.128, 14.525], [7.886, 4.768, 15.066], [0.74, 4.732, 13.152], [3.985, 2.498, 17.273], [4.854, 5.214, 21.049], [4.286, 6.831, 14.233], [9.175, 7.288, 15.904], [5.544, 8.517, 13.571], [8.358, 6.318, 14.621], [9.813, 5.208, 21.118], [4.86, 7.214, 19.299], [8.968, 2.227, 11.697], [2.25, 7.133, 18.749], [4.78, 3.547, 19.06], [6.403, 2.229, 14.088], [3.423, 0.99, 16.521], [3.362, 8.611, 16.543], [2.136, 10.348, 18.899], [6.045, 5.403, 18.9], [7.304, 5.983, 20.338], [4.612, 5.892, 17.18]]}, "run_times": ["melt and quench of 2 cells with the learned potential PET-MAD, 64 runs (175 atoms): 2,319 to 5,600 s each on 4 vCPUs (AMD EPYC, Intel Xeon).", "r²SCAN relaxation, 127 runs (175 atoms): 278 to 2,631 s each on 16 vCPUs (AMD EPYC, Intel Xeon).", "HSE06 single point, 4 runs (175 atoms): 526 to 1,227 s each on 16 vCPUs (AMD EPYC, Intel Xeon)."]}